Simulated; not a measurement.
{"formula": "Cu3MgCo4O12", "space_group": "Im-3", "property": "optical response and colour of a metal", "method": {"name": "r²SCAN+U (U = 3 eV on Cu and 2.3 eV on Co)", "program": "dft", "known_error": "In our tests on 21 metals, its reflectance near 633 nm missed the measured one by 4 percentage points in the median, but by 19 to 28 in copper, TiN and AuAl₂, and in an earlier test by 38 in VN."}, "notes": ["The spectrum is that of independent particles, without local fields or spin–orbit coupling. The free electrons' damping isn't calculated, but taken as 0.1 eV. The transitions between bands are smeared by 0.1 eV, and their lifetimes, which would smooth peaks and dips, are left out.", "A reflectance is a flat surface's at normal incidence, and the colour is that of its mirror reflection in daylight. They and ε are means over polarisations. The film is free-standing and has that mean ε, and the sunlight is AM1.5G. The sphere is far smaller than the wavelength, and a value for a range is a mean over photon energy.", "These are the figures of the magnetic order that is given, and can change much with that order. The plasma energy and colour can be far off if the moments are false. Its magnetic order, with its orbitals, has less symmetry than the structure, and so adds to any difference between polarisations. Domains, or warmth, would average that part out.", "The lowest plasmon is taken as the first energy at which ε₁ rises through zero with an ε₂ under 2, or under 5 if that zero is sharp.", "The remaining notes are on the crystal's structure and ground state.", "r²SCAN+U can choose the wrong magnetic order, or give one to a crystal that really has none."], "caution": "The crystal's structure or ground state is in some doubt; see the notes after the results.", "values": {"unscreened_plasma_energy_of_free_electrons_eV": 1.49, "least_unscreened_plasma_energy_over_polarisations_eV": 1.43, "lowest_plasmon_eV": null, "interband_onset_eV": null, "reflectance_percent": {"450 nm": 33, "550 nm": 37, "633 nm": 32, "650 nm": 32}, "permittivity_at_633_nm": {"ε1": 12, "ε2": 4.8}, "interband_ε2": {"0.5 eV": 1.9, "0.75 eV": 0.87, "1 eV": 0.77, "1.25 eV": 2.8, "1.5 eV": 4.0, "2 eV": 5.0, "3 eV": 8.6, "5 eV": 5.7}, "colour_CIELAB": {"L*": 66, "a*": -5, "b*": 2, "C*": 5}, "sunlight_absorbed_by_an_opaque_piece_percent": 69, "daylight_through_a_10_nm_film_percent": 42, "absorption_of_a_small_sphere_in_water_um2_per_um3": {"400 to 700 nm": 9.2, "700 to 1350 nm": 2.2}, "mean_interband_ε2_from_800_to_2500_nm": 2.0}, "structure": {"cell": {"a": 7.045}, "sites": [["Cu", "6b", 0, 0.5, 0.5], ["Mg", "2a", 0, 0, 0], ["Co", "8c", 0.25, 0.25, 0.25], ["O", "24g", 0, 0.173, 0.3047]], "relaxed_in": "r²SCAN+U (U = 3 eV on Cu and 2.3 eV on Co)", "starting_structure": "a calculated one from the Alexandria database"}, "ground_state": {"method": "r²SCAN+U", "program": "dft", "energy_above_hull_meV_per_atom": 130, "magnetic_order": "ferrimagnetic"}, "notes_on_the_results": {"notes": ["The free electrons' plasma energy is 1.49 eV (1.5 along b, 1.5 along a and 1.4 along c). The mean ε₁ first rises through zero at 0.49 eV, but with an ε₂ of 3.9 that is too damped to count as a plasmon. With such a loss a zero counts only if its width is under a fifth of its energy, and this one's width is 0.19 eV, which depends on the assumed damping. The mean ε has no plasmon up to 24 eV.", "Up to 8 eV, the mean ε₂ of the transitions between bands has local peaks of 9.9 at 2.4 eV and 11 at 3.4 eV. It is already over 1 at 0.3 eV, the lowest energy that is looked at, so no onset is given. But it falls under 1 higher up. Counting only energies below 5 eV, it stays there longest from 0.71 eV, and that stretch ends at 1.05 eV.", "At 633 nm, depending on the polarisation, the reflectance runs from 31 to 33%, a contrast of 2 points.", "The absorption of a small sphere of it in water has no strong, clear peak between 0.5 and 5 eV, but rises to 66 μm² per μm³ by 5 eV. The sphere's plasmon needs ε₁ near −3.5 and a small ε₂.", "The remaining notes are on the crystal's structure and ground state.", "The ground state's Fermi level lies about 0.3 eV below a gap of about 0.5 eV, with 1 hole between them for every 20 atoms.", "The crystal comes out as a metal with its U, which suits insulators: a U favours moments, and an order of charges or orbitals that would open a gap can be missed."]}, "run_times": {"this_property": ["r²SCAN+U single point with independent-particle optics (20 atoms, 500 k-points, 186 bands, k·p interpolation between the k-points, spin-polarised): 3.1 min on 16 vCPUs (Intel Xeon)."]}}